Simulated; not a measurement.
{"formula": "GdCo2Ge2", "space_group": "I4/mmm", "property": "altermagnetism and spin splitting", "method": {"name": "r²SCAN", "program": "dft", "known_error": "Its classing of a given order agreed with a second analysis for all 137 antiferromagnets in our tests, so it is as sure as the calculated order and structure."}, "notes": ["These values belong to the calculated collinear order, which may well not be the real one, and another order would have others.", "The remaining notes are on the crystal's structure and ground state.", "r²SCAN puts the magnetic metals Cr, Fe and Co too low in energy beside many of their compounds, so one that has been made can seem unstable, most of all where that element is among its competing phases.", "r²SCAN can choose the wrong magnetic order in a metal."], "structure": {"cell": {"a": 3.937, "c": 10.142}, "sites": [["Gd", "2a", 0, 0, 0], ["Co", "4d", 0, 0.5, 0.25], ["Ge", "4e", 0, 0, 0.3706]], "relaxed_in": "r²SCAN", "starting_structure": "a calculated one from the Materials Project"}, "values": {"is_altermagnet": false, "largest_spin_moment_within_a_sphere_μB": 7.13}, "ground_state": {"method": "r²SCAN", "program": "dft", "energy_above_hull_meV_per_atom": 11, "magnetic_order": "antiferromagnetic", "kind_of_order_is_decided_in_this_method": false}, "notes_on_the_results": {"notes": ["In the calculated order, spins are parallel out to 5.57 Å, and opposed in all of the Gd–Gd pairs at 5.78 Å and in none at 7.87 Å. The real crystal's pattern can be another.", "It isn't an altermagnet, since a translation takes one spin's atoms to the other's, which makes the two spins' bands the same at every k-point. None of the orders that were searched is one.", "The remaining notes are on the crystal's structure and ground state.", "The crystal lies 11 meV per atom above another structure of this formula, one from the Materials Project in space group I4/mmm, which starts out like this one and relaxes to a lower minimum that is 2% larger in volume."]}}